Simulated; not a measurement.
{"formula": "Tl3La3NpS8", "space_group": "R-3m", "property": "band gap", "method": {"name": "HSE06, without phonons or spin–orbit coupling", "program": "dft", "known_error": "We have no test on such magnets, and in our tests on four magnetic dioxides of actinides HSE06 missed the measured gap by 0.3 eV on average."}, "notes": ["Whether the gap is direct is judged in the zone of the magnetic cell, which is twice as large as the crystal's primitive cell and folds its bands.", "Spin–orbit coupling, which is left out, splits a partly filled f shell, and may change this gap markedly.", "The remaining notes are on the crystal's structure and ground state.", "A partly filled 5f shell has several states in r²SCAN, and a calculation can end in one that is up to 0.1 eV per atom above the lowest, with another gap and another ranking of the magnetic orders.", "The ground state's moments on neptunium are the spins alone, without the orbital moments that spin–orbit coupling brings. The real moments on neptunium, and their order, may be quite different, or they may vanish.", "r²SCAN puts the filled 5f levels of neptunium too high and the empty ones too low, so the real gap may be much wider than r²SCAN's.", "r²SCAN+rVV10 can choose the wrong magnetic order, or give one to a crystal that really has none."], "caution": "Some of these results are doubtful; see the notes after them.", "values": {"band_gap_eV": 2.03, "gap_type": "indirect", "least_direct_gap_eV": 2.17, "band_gap_with_spin_orbit_eV": null}, "structure": {"cell": {"a": 8.42, "c": 22.11}, "sites": [["Tl", "9d", 0.5, 0, 0.5], ["La", "9e", 0.5, 0, 0], ["Np", "3a", 0, 0, 0], ["S", "6c", 0, 0, 0.2641], ["S", "18h", 0.1568, 0.8432, 0.0662]], "relaxed_in": "r²SCAN+rVV10", "starting_structure": "a calculated one from the Alexandria database"}, "ground_state": {"method": "r²SCAN+rVV10", "program": "dft", "energy_above_hull_meV_per_atom": 64, "band_gap_eV": 1.3, "band_gap_with_spin_orbit_eV": 1.15, "magnetic_order": "antiferromagnetic", "kind_of_order_is_decided_in_this_method": false}, "notes_on_the_results": {"notes": ["HSE06's state is the lower of two that were found with the d or f orbitals filled differently, by 3 meV per atom.", "HSE06 with spin–orbit coupling isn't set up here for magnets. The change that the coupling makes in r²SCAN+rVV10 would leave a gap of 1.88 eV, but what it does to this partly filled shell there needn't hold in HSE06.", "The remaining notes are on the crystal's structure and ground state.", "The magnetic order is undecided, since the lowest states are too close to rank with confidence.", "The ground state's band edges weren't searched for again with spin–orbit coupling, so its gap with that may be too wide."]}, "run_times": {"this_property": ["HSE06 single point with band energies, 2 runs (30 atoms, 15 k-points, bands at 5 k-points, spin-polarised): 20 to 27 min each on 32 vCPUs.", "PBEsol+U single point, 2 runs (30 atoms, 3 k-points, spin-polarised): 33 to 86 s each on 4 vCPUs (Intel Xeon).", "PBEsol+U single point (30 atoms, 3 k-points, spin-polarised): 41 s on 16 vCPUs (AMD EPYC).", "PBEsol+U search for the lowest filling of the orbitals (30 atoms, 3 k-points, spin-polarised, light settings): 61 s on 4 vCPUs (Intel Xeon).", "Together these used 26 vCPU-hours."]}}